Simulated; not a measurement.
{"formula": "HfZrSi", "space_group": "Fmmm", "property": "plasma frequency and Fermi velocity", "method": {"name": "r²SCAN", "program": "The DFT code and BoltzTraP2 26.3.1", "known_error": "In our tests on 28 metals, its plasma frequencies missed the measured ones by 13% in the median and were mostly too high, most of all in the magnets Fe and FeSn, at 1.7 and 2.6 times the measured."}, "notes": ["BoltzTraP2 interpolated the bands from 766 irreducible k-points. The sums over the Fermi surface are at 300 K, without spin–orbit coupling. The plasma frequency is Drude's, unscreened. All electrons are taken to have one mean free path λ, which isn't calculated. Correlations that make electrons heavier are left out."], "values": {"plasma_frequency_eV": 3.45, "rms_fermi_velocity_1e5_m_per_s": 4.55, "resistivity_times_mean_free_path_1e-16_ohm_m2": 20.2, "lowest_plasma_frequency_eV": 2.74, "highest_plasma_frequency_eV": 4.53, "resistivity_times_mean_free_path_along_best_axis_1e-16_ohm_m2": 12.1, "resistivity_times_mean_free_path_along_worst_axis_1e-16_ohm_m2": 31.5}, "structure": {"cell": {"a": 5.232, "b": 9.279, "c": 9.369}, "sites": [["Hf", "8i", 0, 0, 0.1579], ["Zr", "8h", 0, 0.3437, 0], ["Si", "8f", 0.25, 0.25, 0.25]], "relaxed_in": "r²SCAN", "starting_structure": "a calculated one from the Alexandria database"}, "ground_state": {"method": "r²SCAN", "program": "dft", "energy_above_hull_meV_per_atom": 3, "magnetic_order": "none"}, "notes_on_the_results": {"notes": ["The plasma frequency is 4.53 eV along a, 2.78 along c and 2.74 along b, with a root mean square of 3.45. On their own k-mesh, these sums have 0.42 states per eV and atom at the Fermi level.", "The resistivity times λ is 12.1 × 10⁻¹⁶ Ω m² along a, 29.0 along c and 31.5 along b, with a harmonic mean of 20.2."]}, "run_times": {"this_property": ["r²SCAN single point with band energies (6 atoms, 360 k-points, bands at 115 k-points): 17 s on 4 vCPUs (AMD EPYC).", "r²SCAN single point with band energies, 4 runs (6 atoms, 360 k-points): from 12 s (bands at 766 k-points) to 17 s (bands at 320 k-points) on 16 vCPUs (AMD EPYC), summing to 55 s.", "BoltzTraP2, band interpolation and Boltzmann transport, 3 runs (6 atoms, 5 bands): from 4 s (115 irreducible k-points) to 7 s (766 irreducible k-points) on 4 vCPUs (AMD EPYC), summing to 15 s.", "Together these used 17 vCPU-minutes."]}}